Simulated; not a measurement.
{"formula": "CaRh3Sb2", "space_group": "C2/m", "property": "orbital make-up of the electronic states", "method": {"name": "r²SCAN, with Löwdin's projections of the states", "program": "our DFT code", "known_error": "In our tests on 61 crystals, our DFT code and VASP agreed within 0.05 eV on a centre and 1 point on a share nine times in ten, but another choice of orbitals often changes a share by 10 to 60% of itself, and typically moves a centre by 0.1 eV, or by 0.3 for an early metal's d and 0.7 for a metal's p."}, "notes": ["Our DFT code projects the states on free atoms' orbitals, made orthogonal by Löwdin's method, and our own script averages over energy, so counts and shares are approximate.", "A shell's centre is the mean energy of the middle 80% of its filled states, over all its element's atoms, and its marks are the means around their 10% and 90% points. Its count includes its share of the bonds, so a formally empty shell has one too.", "Energies are from the Fermi level, and states are counted down to −12 eV, or −17 for Sb 5s and Sb 5p. A shell may have gaps between its marks, so its centre is a mean and needn't be a level. Weight in a distant band can pull a mark far out, and the centre too.", "Densities of states are of both spins, and are converged to about 5%, except beside narrow peaks and in dips. Those at the Fermi level are averaged over about 0.1 eV, so beside a steep edge they take in its tail.", "The rest of the states lies in shells that aren't named, such as most elements' outer s, or in no orbital, as between the atoms. Most metals' empty p shells aren't projected on, so their neighbours' counts and shares take in part of that weight.", "The empty d shell of Ca is projected on for the shares, and not for the counts.", "The d shell of Ca is wide enough to take in part of the neighbours' states, so its weight at the Fermi level can be too high.", "These states are calculated without spin–orbit coupling, which would split Sb 5p."], "values": {"filled_shells": {"Rh 4d": {"electrons_per_atom": 8.5, "centre_eV": -2.36, "lower_mark_eV": -4.6, "upper_mark_eV": -0.8}, "Sb 5s": {"electrons_per_atom": 1.6, "centre_eV": -10.24, "lower_mark_eV": -11.2, "upper_mark_eV": -5.8}, "Sb 5p": {"electrons_per_atom": 3.5, "centre_eV": -3.91, "lower_mark_eV": -5.7, "upper_mark_eV": -1.0}}, "states_at_the_fermi_level_per_eV_per_atom": 0.45, "mean_states_per_eV_per_atom_in_ranges_from_the_fermi_level": {"−1.5 to 0 eV": 1.02, "−0.3 to 0 eV": 0.55, "0 to 0.3 eV": 0.42, "0 to 1.5 eV": 0.44}, "shares_at_the_fermi_level_percent": {"Rh 4d": 60, "Sb 5p": 23, "Ca 3d": 8, "Sb 5s": 2, "the rest": 7}, "states_at_the_fermi_level_per_eV_per_atom_of_its_element": {"Ca 3d": 0.21, "Rh 4d": 0.55, "Sb 5s": 0.025, "Sb 5p": 0.31}}, "structure": {"cell": {"a": 17.175, "b": 4.175, "c": 10.211, "beta": 107.17}, "sites": [["Ca", "2a", 0, 0, 0], ["Ca", "4i", 0.165, 0, 0.7098], ["Rh", "2d", 0, 0.5, 0.5], ["Rh", "4i", 0.0416, 0, 0.3305], ["Rh", "4i", 0.2132, 0, 0.3931], ["Rh", "4i", 0.3177, 0, 0.037], ["Rh", "4i", 0.3818, 0, 0.7971], ["Sb", "4i", 0.1901, 0, 0.1259], ["Sb", "4i", 0.3603, 0, 0.5397], ["Sb", "4i", 0.4604, 0, 0.2187]], "relaxed_in": "r²SCAN", "starting_structure": "a calculated one from the Alexandria database"}, "ground_state": {"method": "r²SCAN", "program": "our DFT code", "energy_above_hull_meV_per_atom": 26, "magnetic_order": "none"}, "notes_on_the_results": {"notes": ["Within 1.5 eV of the Fermi level the density of states, per eV and atom and averaged over about 0.1 eV, is highest (1.70) at −1.20 eV. Within 1.5 eV of the Fermi level it is lowest (0.30) at +0.40 eV."]}, "run_times": {"this_property": ["Our DFT code, r²SCAN single point with density of states, 2 runs (18 atoms, 324 k-points, 1,792-point k-mesh for the density of states): 3.5 to 4.1 min each on 16 vCPUs (Intel Xeon).", "Of these, the runs added for the analysis of the shells (methods run: r²SCAN) used 56 vCPU-minutes.", "Of these, the runs added for the analysis of the Fermi level (methods run: r²SCAN) used 66 vCPU-minutes.", "A calculation may also rest on runs that weren't added for it."]}}